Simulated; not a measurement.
{"formula": "OsAsSe", "space_group": "P2_1/c", "property": "orbital make-up of the electronic states", "method": {"name": "r²SCAN, with Löwdin's projections of the states", "program": "our DFT code", "known_error": "In our tests on 61 crystals, our DFT code and VASP agreed within 0.05 eV on a centre and 1 point on a share nine times in ten, but another choice of orbitals often changes a share by 10 to 60% of itself, and typically moves a centre by 0.1 eV, or by 0.3 for an early metal's d and 0.7 for a metal's p."}, "notes": ["Our DFT code projects the states on free atoms' orbitals, made orthogonal by Löwdin's method, and our own script averages over energy, so counts and shares are approximate.", "A shell's centre is the mean energy of the middle 80% of its filled states, over all its element's atoms, and its marks are the means around their 10% and 90% points. Its count includes its share of the bonds, so a formally empty shell has one too.", "Energies are from the valence-band top, and states are counted down to −12 eV, or −17 for As 4s, As 4p and Se 4p. A shell may have gaps between its marks, so its centre is a mean and needn't be a level. Weight in a distant band can pull a mark far out, and the centre too.", "The shares of the highest filled and the lowest empty state are means over any states that are degenerate with them. Those within 0.3 eV can differ, since a flatter band nearby can outweigh that state.", "The rest of the states lies in shells that aren't named, such as most elements' outer s, or in no orbital, as between the atoms. Most metals' empty p shells aren't projected on, so their neighbours' counts and shares take in part of that weight.", "These states are calculated without spin–orbit coupling, which would split Os 5d and Se 4p."], "structure": {"cell": {"a": 6.128, "b": 6.093, "c": 6.2, "beta": 112.45}, "sites": [["Os", "4e", 0.2257, 0.0029, 0.2061], ["As", "4e", 0.3559, 0.1323, 0.6192], ["Se", "4e", 0.159, 0.6281, 0.3124]], "relaxed_in": "r²SCAN", "starting_structure": "a calculated one from the Materials Project"}, "values": {"filled_shells": {"Os 5d": {"electrons_per_atom": 7.0, "centre_eV": -2.57, "lower_mark_eV": -5.8, "upper_mark_eV": -0.7}, "As 4s": {"electrons_per_atom": 1.7, "centre_eV": -10.97, "lower_mark_eV": -12.8, "upper_mark_eV": -6.6}, "As 4p": {"electrons_per_atom": 3.3, "centre_eV": -3.52, "lower_mark_eV": -7.3, "upper_mark_eV": -1.1}, "Se 4p": {"electrons_per_atom": 4.1, "centre_eV": -4.62, "lower_mark_eV": -7.3, "upper_mark_eV": -1.4}}, "shares_within_0.3_eV_of_the_valence_band_top_percent": {"Os 5d": 70, "As 4p": 12, "Se 4p": 12, "As 4s": 1, "the rest": 5}, "shares_within_0.3_eV_of_the_conduction_band_bottom_percent": {"Os 5d": 59, "Se 4p": 26, "As 4p": 8, "As 4s": 2, "the rest": 5}, "shares_of_the_highest_filled_state_percent": {"Os 5d": 54, "As 4p": 19, "Se 4p": 19, "As 4s": 1, "the rest": 7}, "shares_of_the_lowest_empty_state_percent": {"Os 5d": 70, "Se 4p": 22, "As 4p": 5, "the rest": 3}}, "ground_state": {"method": "r²SCAN", "program": "our DFT code", "energy_above_hull_meV_per_atom": 23, "magnetic_order": "none"}, "notes_on_the_results": {"notes": ["The remaining notes are on the crystal's structure and ground state.", "The crystal lies 23 meV per atom above another structure of this formula, one built by analogy with a form of RuAsSe, in space group P2_1.", "At its size, the gap in r²SCAN is typically 20 to 40% too narrow, by our tests, and can be under half the real one."]}, "run_times": {"this_property": ["Our DFT code, r²SCAN single point with density of states (12 atoms, 100 k-points, 900-point k-mesh for the density of states): 32 s on 16 vCPUs (Intel Xeon)."]}}